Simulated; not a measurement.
{"step": "RhCl(CO)* → RhCl* + CO*", "covered_by": "Cl*, 4 in the cell, or 4.0 a nm²", "face": "RhAl(110)", "about": "Part of a network of reactions for the thermal atomic layer deposition of RhAl on itself. The slab was cut from the crystal at rev-vdW-DF2's lattice (a = 2.990 Å), and is 6.4 Å thick, with its lowest 50% of atoms held and Al and Rh outermost. In rev-vdW-DF2 it had the lowest surface energy of 8 endings of 5 low-index faces that aren't polar, each in its smallest cell, at chemical potentials midway between those of the film's equilibria with its two neighbouring solids. In rev-vdW-DF2's tests of this slab with Cl, CO and an adatom, a finer k-mesh than the energies' moved an energy of adsorption by up to 0.04 eV (2.3%), a wider cell (where the site was the same) by 0.009 eV (0.5%), and more held layers by 0.06 eV (3.7%), where the percentages are of those energies' mean size.", "method": "Plane-wave PAW DFT in our DFT code. rev-vdW-DF2 made the structures and vibrations, from starts that learned potentials proposed, and r²SCAN+rVV10, optB88-vdW and RPBE are single points on those structures. optB88-vdW is close kin to rev-vdW-DF2, so their agreement shows little. RPBE has no dispersion, so it binds large fragments too weakly, to the slab and to each other. A star marks what is adsorbed. Energies are electronic, with no zero-point energy unless they say so. PET-MAD ran with D3 dispersion. The slab is Al32Rh32, with its lowest 32 atoms held, in a cell of 1.01 nm² by 22.5 Å, with a dipole correction. Its k-mesh is 2×2 shifted for structures and 3×3 for energies, which are extrapolated from a Gaussian smearing of 0.2 eV. Each energy had a search for lower electronic states. rev-vdW-DF2's also tested for a magnet, and the other methods have spin only where it found one. In a bond or a structure the slab's atoms are marked (s) and the layer's (l), and z is from the slab's highest atom under the layer alone. Atoms count as bonded within 1.22 times the sum of their covalent radii plus 0.1 Å, and hollows of different stacking aren't told apart. Wavenumbers are with the slab held still, so by the reduced mass the stretch of a bond to one of its atoms is too low, by up to about half where that atom is much the lighter. The layer is held still too, so the stretch of a heavy atom's bond to one of its light atoms can be several times too low. The layer's copies are spectators, and whatever the equation names is added to them. Every structure has that same count, which stay whole on the slab but are arranged anew, and its energy is taken against the layer alone, as its own search arranged it, which needn't be the lowest way. What is added can squeeze the spectators into the rest of a small cell, which can cost more than on a wide face at this coverage. Only a metal atom that is added, bare or in a complex, may bond to spectators, and not if one of its ligands is their like. Any other bond to one counts as another species, and so as another step. Whether such a layer would form, or last at a process's temperature, isn't tested here. Each reactant and product is at its lowest found, in a cell of its own with the whole layer.", "the_layer_alone_in_rev-vdW-DF2": {"copies_by_their_bonds": {"Cl to 1 Al and 2 Rh": 4}}, "search": "The learned potential PET-MAD began 18 scans and 40 guesses with the bonds half made, tried tops in 64 further arrangements of the spectators, and refined the lowest. DFT tried 2 of its lowest paths, and a lower one may exist. Moves between sites, of the spectators too, are taken to be faster than the step.", "known_errors": ["Against 15 barriers of small molecules on Ru, Rh, Ir and NiAl, derived from measurements (three are those of functionals that match molecular beams, one of them RPBE), the mean absolute error was 0.41 eV (46% of the mean size) in rev-vdW-DF2, 0.50 (55%) in r²SCAN+rVV10, 0.35 (39%) in optB88-vdW and 0.16 (18%) in RPBE. On average rev-vdW-DF2 put the 7 from the gas 0.56 eV (77%) too low, the 5 splittings on the surface 0.29 eV (31%) too low and the 3 recombinations 0.28 eV (22%) too high. In rev-vdW-DF2, 29 differences between them of over 0.2 eV (0.87 on average) were 58% off, and 86% had the right sign. So rev-vdW-DF2 missed our pass mark (0.2 eV and 25%, with differences under 50% off and 85% right in sign). RPBE met it. Trends between faces are barely tested. No measured case had a halogen, a precursor or a large ligand, or was on Mo or a silicide.", "In all 26 whole reactions that were checked against tabulated enthalpies (of metal halides, carbonyls and RuO₄), all four methods put the way from the gaseous precursor to the film too far uphill, by a mean 1.6 to 1.9 eV a molecule (47% to 57% of the mean size). Their spread doesn't show this error, and how it's shared among the steps is unknown.", "That check is of clean faces. Among spectators only two values were checked, water's binding among O on Ru and CO's barrier to burning among O on Rh (with 0.44 of a layer, against the measured 0.5), and the mean absolute error was 0.18 eV (20% of the mean size) in rev-vdW-DF2, 0.33 (37%) in r²SCAN+rVV10, 0.18 (21%) in optB88-vdW and 0.27 (30%) in RPBE. These are too few for a pass.", "A lower arrangement may exist. A fragment that is no step's reactant has seldom had such a start.", "Of 161 random states and tops on covered faces, a search twice as long from another seed found one lower by over 0.1 eV for 29 (18%), by 1.12 eV at most, and only a higher one for 25. It found one for 1 of the 2 that had none.", "In 14 random cases with no spin in the narrower cells, VASP's r²SCAN+rVV10 gave the saddles' heights over their two ends within 0.008 eV of this program's on average (1.0% of their mean size), and 0.04 eV at worst."], "outcome": "The top is a saddle that was converged on DFT's forces, with a negative curvature along its mode. DFT relaxations from its two sides gave the structures before and after it. Those could stop at 0.05 eV/Å, so either may be a shelf and no true minimum.", "top_above_the_reactants_eV": {"covered": {"rev-vdW-DF2": 1.05, "r²SCAN+rVV10": 1.0, "optB88-vdW": 1.07, "RPBE": 1.13, "range": "0.13 eV, 12% of their mean size (0.07 eV without RPBE)"}, "clean": {"rev-vdW-DF2": 0.88, "r²SCAN+rVV10": 0.84, "optB88-vdW": 0.89, "RPBE": 0.93}}, "top_above_the_products_eV": {"covered": {"rev-vdW-DF2": 0.41, "r²SCAN+rVV10": 0.39, "optB88-vdW": 0.45, "RPBE": 0.66, "range": "0.27 eV, 57% of their mean size (0.06 eV without RPBE)"}, "clean": {"rev-vdW-DF2": 0.31, "r²SCAN+rVV10": 0.3, "optB88-vdW": 0.34, "RPBE": 0.46}}, "reaction_energy_eV": {"covered": {"rev-vdW-DF2": 0.63, "r²SCAN+rVV10": 0.61, "optB88-vdW": 0.62, "RPBE": 0.47, "range": "0.16 eV, 27% of their mean size (0.02 eV without RPBE)", "signs": "agree"}, "clean": {"rev-vdW-DF2": 0.57, "r²SCAN+rVV10": 0.54, "optB88-vdW": 0.56, "RPBE": 0.47}}, "rise_of_the_top_from_the_clean_face_eV": {"rev-vdW-DF2": 0.41, "r²SCAN+rVV10": 0.54, "optB88-vdW": 0.34, "RPBE": 0.53, "range": "0.20 eV, 44% of their mean size (0.20 eV without RPBE)", "signs": "agree"}, "rates": {"about": "By transition-state theory, at kT/h over the highest in free energy of the top and the two sides, with no tunnelling, diffusion or count of equivalent paths. Where two fragments meet, a constant is per site, and is to be multiplied by both coverages. The adsorbate's atoms vibrate harmonically on a rigid slab, with imaginary modes and those under 50 cm⁻¹ raised to that, which understates the entropy of what is loosely bound. They leave out the layer's own vibrations and the entropy of its arrangements.", "°C": [200, 300, 400], "forward": {"rev-vdW-DF2_zero_point_change_to_the_top_eV": -0.03, "rev-vdW-DF2_prefactor_over_the_top_at_300_°C_per_s": "5.1e+12", "log10_rate_constant_per_s": {"rev-vdW-DF2": [1.9, 3.8, 5.1], "r²SCAN+rVV10": [2.3, 4.2, 5.5], "optB88-vdW": [1.6, 3.6, 5.0], "RPBE": [0.9, 3.0, 4.5], "range": [1.4, 1.2, 1.0], "range_without_RPBE": [0.7, 0.6, 0.5]}}, "backward": {"rev-vdW-DF2_zero_point_change_to_the_top_eV": -0.04, "rev-vdW-DF2_prefactor_over_the_top_at_300_°C_per_s": "2.4e+12", "log10_rate_constant_per_s": {"rev-vdW-DF2": [8.3, 9.1, 9.6], "r²SCAN+rVV10": [8.6, 9.3, 9.8], "optB88-vdW": [7.9, 8.7, 9.3], "RPBE": [5.7, 6.9, 7.7], "range": [2.9, 2.4, 2.1], "range_without_RPBE": [0.7, 0.6, 0.5]}}}, "in_rev-vdW-DF2": {"apart": {"RhCl(CO)*": "Rh to 2 Al and 2 Rh; C to 1 Rh; Cl to 1 Rh", "RhCl*": "Rh to 2 Al and 2 Rh; Cl to 1 Rh", "CO*": "C to 1 Rh"}, "along_the_path": {"before": {"eV_against_the_top_on_the_structures_mesh": -0.04, "parting_Rh1–C2_Å": 2.12, "bonded": "Rh to 2 Al and 2 Rh; C to 1 Al and 2 Rh; Cl to 1 Rh"}, "top": {"eV_against_the_top_on_the_structures_mesh": 0.0, "parting_Rh1–C2_Å": 2.41, "bonded": "Rh to 2 Al and 2 Rh; C to 1 Rh; Cl to 1 Rh"}, "after": {"eV_against_the_top_on_the_structures_mesh": -0.36, "parting_Rh1–C2_Å": 3.81, "bonded": "Rh to 2 Al and 2 Rh; C to 1 Rh; Cl to 1 Rh"}}, "at_the_top": {"bonds_to_the_slab_Å": {"Rh1–Al(s)": [2.29, 2.41], "Rh1–Rh(s)": [2.77, 2.77], "C2–Rh(s)": [1.96], "Cl4–Rh(s)": [2.49]}, "own_bonds_Å": {"Rh1–C2": 2.41, "C2–O3": 1.18, "Rh1–Cl4": 2.38}, "bader_charge_e": -1.38, "bader_charges_e": {"Rh1": -0.62, "C2": 0.76, "O3": -1.08, "Cl4": -0.43}, "work_function_eV": {"the_layer_alone": 5.12, "with_it": 5.62}, "wavenumbers_cm-1": "166i 70 88 99 130 162 174 204 265 339 377 1790", "to_the_nearest_spectators_Å": ["Rh1–Cl(l) 3.60", "Cl4–Cl(l) 3.62", "Cl4–Cl(l) 4.02"], "structure_Å": "Rh1 0.00 0.00 1.68; C2 -2.35 -0.53 1.69; O3 -2.19 -0.41 2.85; Cl4 1.96 -1.08 2.48; Al(s) -0.68 -1.13 -0.19; Al(s) 1.04 1.49 0.09; Rh(s) -1.55 1.46 -0.09; Rh(s) 1.95 -1.02 -0.01; Rh(s) -3.25 -0.91 -0.02; Cl(l) -2.09 2.91 2.06; Cl(l) 3.81 -4.14 1.92; Cl(l) 4.93 1.59 2.00"}}, "run_times": ["a search for a fragment's layers with the learned potential PET-MAD (80 atoms): 2,173 s on 16 vCPUs (AMD EPYC).", "anneals by molecular dynamics, and relaxations with a learned potential, and not DFT (68 atoms): 109 s on one shared H100.", "relaxations with a learned potential, and not DFT (68 atoms): 1 s on one shared H100.", "rev-vdW-DF2 relaxation of a slab in our DFT code, 5 runs (68 atoms): 37 to 73 s each on 16 vCPUs (AMD EPYC).", "rev-vdW-DF2 single point on a slab in our DFT code, with a search for lower electronic states, 3 runs (68 to 72 atoms): 16 to 207 s each on 16 vCPUs (AMD EPYC).", "a search for a fragment's poses with the learned potential PET-MAD (68 atoms): 275 s on 16 vCPUs (AMD EPYC).", "a search for a step's saddles with the learned potential PET-MAD, 2 runs (68 to 72 atoms): 315 to 1,283 s each on 16 vCPUs (AMD EPYC, Intel Xeon).", "a search for a fragment's poses among spectators with the learned potential PET-MAD (72 atoms): 224 s on 16 vCPUs (AMD EPYC).", "rev-vdW-DF2 search for a saddle and its ends in our DFT code, with the learned potential PET-MAD choosing the steps (72 atoms): 624 s on 16 vCPUs (AMD EPYC).", "r²SCAN+rVV10 single point on a slab in our DFT code, with a search for lower electronic states, 2 runs (68 to 72 atoms): 116 to 285 s each on 16 vCPUs (AMD EPYC, Intel Xeon).", "optB88-vdW single point on a slab in our DFT code, with a search for lower electronic states, 2 runs (68 to 72 atoms): 33 to 57 s each on 16 vCPUs (AMD EPYC, Intel Xeon).", "RPBE single point on a slab in our DFT code, with a search for lower electronic states, 2 runs (68 to 72 atoms): 23 to 39 s each on 16 vCPUs (AMD EPYC).", "rev-vdW-DF2 force constants of an adsorbate by finite differences in our DFT code (72 atoms): 645 s on 16 vCPUs (Intel Xeon)."]}